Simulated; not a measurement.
{"formula": "C4H2N4S4", "space_group": "C2/c", "property": "electric field gradients and quadrupole couplings", "method": {"name": "r²SCAN+rVV10", "program": "dft", "known_error": "In our tests on 74 crystals, 83 quadrupole couplings of various elements lay typically 10% from the measured ones, and within 25% four times in five, though small ones can be far off."}, "notes": ["The gradients are for atoms at rest. Vzz is the tensor's principal value of largest size. A coupling is the size of eQVzz/h, for the isotope's tabulated quadrupole moment Q (Stone, IAEA, INDC(NDS)-0833, 2021). A site's number counts its element's sites in the structure's order.", "Our tests had no ²H, and no ¹⁴N in a molecule. Where water or a CH₃, NH₃ or NH₄ group turns, a measured coupling is an average, and can be far smaller.", "The remaining notes are on the crystal's structure and ground state.", "In a crystal of molecules, the gap in r²SCAN+rVV10 was typically 35 to 45% narrower than by G₀W₀ in our tests."], "values": {"sites": {"C1": {"Vzz_1e21_V_per_m2": -1.39, "asymmetry": 0.35}, "C2": {"Vzz_1e21_V_per_m2": -2.89, "asymmetry": 0.12}, "H": {"Vzz_1e21_V_per_m2": 2.7, "asymmetry": 0.06, "isotope": "2H", "quadrupole_coupling_size_MHz": 0.187, "highest_NQR_line_MHz": 0.143}, "N1": {"Vzz_1e21_V_per_m2": -9.46, "asymmetry": 0.37, "Vzz_axis": "at 44° to its shortest bond (to C)", "isotope": "14N", "quadrupole_coupling_size_MHz": 4.68, "highest_NQR_line_MHz": 3.94}, "N2": {"Vzz_1e21_V_per_m2": -8.83, "asymmetry": 0.51, "Vzz_axis": "at 46° to its shortest bond (to C)", "isotope": "14N", "quadrupole_coupling_size_MHz": 4.36, "highest_NQR_line_MHz": 3.83}, "S1": {"Vzz_1e21_V_per_m2": -27.3, "asymmetry": 0.66, "isotope": "33S", "quadrupole_coupling_size_MHz": 45.7, "highest_NQR_line_MHz": 24.5}, "S2": {"Vzz_1e21_V_per_m2": 15.5, "asymmetry": 0.43, "isotope": "33S", "quadrupole_coupling_size_MHz": 25.9, "highest_NQR_line_MHz": 13.4}}}, "structure": {"cell": {"a": 9.534, "b": 4.785, "c": 17.586, "beta": 100.13}, "sites": [["C", "8f", 0.0366, 0.0658, 0.1517], ["C", "8f", 0.062, 0.2815, 0.9364], ["H", "8f", 0.1238, 0.4394, 0.9717], ["N", "8f", 0.0705, 0.2283, 0.5597], ["N", "8f", 0.1285, 0.0283, 0.611], ["S", "8f", 0.085, 0.3272, 0.2221], ["S", "8f", 0.1299, 0.0854, 0.8697]], "relaxed_in": "r²SCAN+rVV10", "starting_structure": "a measured one from the Crystallography Open Database"}, "ground_state": {"method": "r²SCAN+rVV10", "program": "dft", "energy_above_hull_meV_per_atom": 359, "magnetic_order": "none"}, "notes_on_the_results": {"notes": ["By Löwdin's projections, N1's p orbital along the axis of Vzz holds 1.54 electrons, and the two across it 1.09 each on average; N2's p orbital along the axis of Vzz holds 1.54 electrons, and the two across it 1.11 each on average. These counts move charge from anions to cations, so they compare only between sites with like neighbours, and to about 0.03 electron. In our tests such counts followed large changes of a gradient, but not always those of about 10%.", "The remaining notes are on the crystal's structure and ground state.", "Its volume ends 6% smaller than in the measured structure from which it began. The calculation leaves out thermal and zero-point expansion."]}, "run_times": {"this_property": ["r²SCAN+rVV10 single point with electric field gradients (28 atoms, 120 k-points): 31 s on 16 vCPUs (Intel Xeon).", "r²SCAN+rVV10 single point (28 atoms, 120 k-points): 17 s on 16 vCPUs (AMD EPYC).", "Together these used 13 vCPU-minutes."]}}